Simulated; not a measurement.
{"formula": "CaCrZr2N4", "space_group": "Cmcm", "property": "orbital make-up of the electronic states", "method": {"name": "r²SCAN, with Löwdin's projections of the states", "program": "our DFT code", "known_error": "In our tests on 61 crystals, our DFT code and VASP agreed within 0.05 eV on a centre and 1 point on a share nine times in ten, but another choice of orbitals often changes a share by 10 to 60% of itself, and typically moves a centre by 0.1 eV, or by 0.3 for an early metal's d and 0.7 for a metal's p."}, "notes": ["Our DFT code projects the states on free atoms' orbitals, made orthogonal by Löwdin's method, and our own script averages over energy, so counts and shares are approximate.", "A shell's centre is the mean energy of the middle 80% of its filled states, over all its element's atoms, and its marks are the means around their 10% and 90% points. Its count includes its share of the bonds, so a formally empty shell has one too.", "What a shell has below the lowest energy that is counted, as in the 2s bands of N, O and F, is left out, so its count can be short.", "Energies are from the Fermi level, and states are counted down to −12 eV. A shell may have gaps between its marks, so its centre is a mean and needn't be a level. Weight in a distant band can pull a mark far out, and the centre too.", "Densities of states are of both spins, and are converged to about 5%, except beside narrow peaks and in dips. Those at the Fermi level are averaged over about 0.1 eV, so beside a steep edge they take in its tail.", "The rest of the states lies in shells that aren't named, such as most elements' outer s, or in no orbital, as between the atoms. Most metals' empty p shells aren't projected on, so their neighbours' counts and shares take in part of that weight.", "The empty d shell of Ca is projected on for the shares, and not for the counts.", "The d shell of Ca is wide enough to take in part of the neighbours' states, so its weight at the Fermi level can be too high.", "The remaining notes are on the crystal's structure and ground state.", "r²SCAN can give a metal moments that are too large, or that the real one lacks, and can choose the wrong order."], "caution": "The crystal's structure or ground state is in some doubt; see the notes after the results.", "structure": {"cell": {"a": 3.234, "b": 11.148, "c": 11.208}, "sites": [["Ca", "4c", 0, 0.101, 0.25], ["Cr", "4c", 0, 0.8338, 0.25], ["Zr", "8f", 0, 0.3696, 0.0428], ["N", "4a", 0, 0, 0], ["N", "4c", 0, 0.4264, 0.25], ["N", "8f", 0, 0.2656, 0.616]], "relaxed_in": "r²SCAN", "starting_structure": "a calculated one from the Alexandria database"}, "values": {"filled_shells": {"Cr 3d": {"electrons_per_atom": 4.5, "centre_eV": -3.63, "lower_mark_eV": -6.0, "upper_mark_eV": -0.7}, "Zr 4d": {"electrons_per_atom": 2.3, "centre_eV": -3.98, "lower_mark_eV": -6.0, "upper_mark_eV": -0.6}, "N 2p": {"electrons_per_atom": 4.2, "centre_eV": -4.54, "lower_mark_eV": -6.0, "upper_mark_eV": -2.7}}, "states_at_the_fermi_level_per_eV_per_atom": 0.29, "mean_states_per_eV_per_atom_in_ranges_from_the_fermi_level": {"−1.5 to 0 eV": 0.29, "−0.3 to 0 eV": 0.29, "0 to 0.3 eV": 0.24, "0 to 1.5 eV": 0.41}, "shares_at_the_fermi_level_percent": {"Zr 4d": 36, "Cr 3d": 35, "N 2p": 21, "Ca 3d": 4, "the rest": 5}, "states_at_the_fermi_level_per_eV_per_atom_of_its_element": {"Ca 3d": 0.092, "Cr 3d": 0.81, "Zr 4d": 0.41, "N 2p": 0.12}}, "ground_state": {"method": "r²SCAN", "program": "our DFT code", "energy_above_hull_meV_per_atom": 139, "magnetic_order": "antiferromagnetic"}, "notes_on_the_results": {"notes": ["Within 1.5 eV of the Fermi level the density of states, per eV and atom and averaged over about 0.1 eV, is highest (0.62) at +0.80 eV. Within 1.5 eV of the Fermi level it is lowest (0.14) at −0.90 eV.", "The remaining notes are on the crystal's structure and ground state.", "Without a U, r²SCAN may turn an insulating nitride with moments into a metal: in our tests HSE06 opened a gap of over 0.3 eV in 12 of 40 such metals."]}, "run_times": {"this_property": ["Our DFT code, r²SCAN single point with density of states, 2 runs (16 atoms, 484 k-points, 2,646-point k-mesh for the density of states, spin-polarised): 3.5 to 3.7 min each on 16 vCPUs (AMD EPYC).", "Of these, the runs added for the analysis of the shells (methods run: r²SCAN) used 56 vCPU-minutes.", "Of these, the runs added for the analysis of the Fermi level (methods run: r²SCAN) used 59 vCPU-minutes.", "A calculation may also rest on runs that weren't added for it."]}}